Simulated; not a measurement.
{"formula": "NbAsSe5", "space_group": "P2_1/m", "property": "one free layer's structure and bands, and the energy to peel it off the crystal", "method": {"name": "r²SCAN+rVV10", "program": "dft", "known_error": "In our tests its exfoliation energies lay within the wide scatter of measurements for three crystals and 35% under the one measurement for a fourth, and of gapless layers only graphene has been compared, whose work function it put 0.3 eV too low."}, "notes": ["The layer's values leave out spin–orbit coupling.", "The shortest contact between the crystal's layers is Se–Se.", "The layer was relaxed with about 14 Å of vacuum between its images, keeping its symmetry, and wasn't tested for distortions or unstable vibrations. Its cell is converged to about 0.3% by its stress, with any steps made between relaxations in fixed cells.", "The space group and the ground state are the bulk crystal's, as are the sizes of the errors in the later notes, though their warnings about the method hold for the layer too."], "structure": {"free_layer": {"layer_group_in_its_standard_setting": "p2_1/m11", "cell": {"a": 3.577, "b": 10.774, "gamma": 90.0}, "columns": ["element", "x", "y", "height_Å"], "atoms": [["Nb", 0.75, 0.9477, -1.862], ["Nb", 0.25, 0.0523, 1.862], ["As", 0.25, 0.6255, -0.615], ["As", 0.75, 0.3745, 0.615], ["Se", 0.25, 0.9181, -3.809], ["Se", 0.25, 0.1145, -2.833], ["Se", 0.75, 0.6964, -2.353], ["Se", 0.25, 0.4062, -1.361], ["Se", 0.25, 0.8769, -0.09], ["Se", 0.75, 0.1231, 0.09], ["Se", 0.75, 0.5938, 1.361], ["Se", 0.25, 0.3036, 2.353], ["Se", 0.75, 0.8855, 2.833], ["Se", 0.75, 0.0819, 3.809]], "relaxed_in": "r²SCAN+rVV10"}, "bulk_crystal": {"cell": {"a": 9.292, "b": 3.589, "c": 10.565, "beta": 114.52}, "sites": [["Nb", "2e", 0.0893, 0.25, 0.3616], ["As", "2e", 0.3274, 0.25, 0.9035], ["Se", "2e", 0.1135, 0.25, 0.628], ["Se", "2e", 0.4963, 0.25, 0.1586], ["Se", "2e", 0.6784, 0.25, 0.5108], ["Se", "2e", 0.789, 0.25, 0.7548], ["Se", "2e", 0.8749, 0.25, 0.0875]], "relaxed_in": "r²SCAN+rVV10", "starting_structure": "a calculated one from the Open Quantum Materials Database"}}, "values": {"exfoliation_energy_meV_per_Å2": 25.6, "exfoliation_energy_meV_per_atom": 71, "layer_band_gap_eV": 0.0, "layer_states_at_fermi_level_per_eV_per_atom": 0.39, "layer_work_function_eV": 4.77, "layer_magnetic_order": "none", "layer_thickness_between_outermost_nuclei_Å": 7.62, "layer_strain_when_freed_percent": {"least": -0.3, "greatest": -0.2}, "layer_spacing_in_the_crystal_Å": 8.28, "shortest_contact_between_layers_Å": 3.27}, "ground_state": {"method": "r²SCAN+rVV10", "program": "dft", "energy_above_hull_meV_per_atom": 28, "magnetic_order": "none"}, "run_times": {"this_property": ["r²SCAN+rVV10 single point, 12 runs (14 atoms): from 16 s (96 k-points, cell with vacuum) to 78 s (768 k-points) on 16 vCPUs (AMD EPYC), summing to 8.9 min.", "r²SCAN+rVV10 relaxation in a fixed cell, 4 runs (14 atoms, 96 k-points, cell with vacuum): from 28 s (5 steps) to 45 s (8 steps) on 16 vCPUs (AMD EPYC), summing to 2.3 min.", "r²SCAN+rVV10 single point with band energies (14 atoms, 96 k-points, bands at 91 k-points, cell with vacuum): 35 s on 16 vCPUs (AMD EPYC).", "Together these used 3.1 vCPU-hours."]}}